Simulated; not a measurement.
{"formula": "LaMg8Sb6", "space_group": "R-3", "property": "Mössbauer parameters", "of": {"nucleus": "121Sb"}, "method": {"name": "r²SCAN+rVV10", "program": "dft", "known_error": "In our tests its isomer shifts missed 16 measured ones by 0.5 mm/s on average, and its quadrupole couplings missed 83 measured ones of various elements, three of them Sb's, by 10% in the median."}, "notes": ["The parameters are for atoms at rest. Velocities are for the γ ray of 37.13 keV. The coupling is eQVzz, for the ground level's tabulated quadrupole moment Q of −543 mb (Stone, IAEA, INDC(NDS)-0833, 2021).", "The isomer shift is against InSb, from the density at the nucleus by a straight line that is fitted to the measured shifts of 16 sites. In our tests that line put InSb itself at +0.47 mm/s, and not at zero. How well it ranks similar crystals hasn't been tested.", "Spin–orbit coupling is left out, which can move the gradients at and beside Sb. In our tests it moved some heavy elements' by next to nothing, and Bi's in Bi₂Se₃ by over half."], "values": {"sites": {"Sb": {"isomer_shift_mm_per_s": 1.26, "quadrupole_coupling_mm_per_s": 3.44, "Vzz_1e21_V_per_m2": -7.84, "asymmetry": 0.17, "Vzz_axis": "at 13° to its shortest bond (to Mg)"}}}, "structure": {"cell": {"a": 8.058, "c": 21.81}, "sites": [["La", "3a", 0, 0, 0], ["Mg", "6c", 0, 0, 0.3331], ["Mg", "18f", 0.0027, 0.3305, 0.1213], ["Sb", "18f", 0.0022, 0.3436, 0.9218]], "relaxed_in": "r²SCAN+rVV10", "starting_structure": "a calculated one from the Alexandria database"}, "ground_state": {"method": "r²SCAN+rVV10", "program": "dft", "energy_above_hull_meV_per_atom": 21, "magnetic_order": "none"}, "notes_on_the_results": {"notes": ["By Löwdin's projections, Sb's valence shell holds 1.75 s and 4.77 p electrons, of which the p orbital along the axis of Vzz holds 1.57 electrons, and the two across it 1.60 each on average. These counts move charge from anions to cations, so they compare only between sites with like neighbours, and to about 0.03 electron. In our tests an imbalance of under 0.2 electron followed the gradient poorly. In a few test crystals an s electron was worth about −19 mm/s of shift, and a p electron +1.", "The remaining notes are on the crystal's structure and ground state.", "The ground state's Fermi level lies about 0.5 eV above a gap of about 0.5 eV, with 1 electron between them for every 15 atoms."]}, "run_times": {"this_property": ["r²SCAN+rVV10 single point with electric field gradients, 2 runs (15 atoms): 16 s (6×6×6 k-mesh) and 20 s (448 k-points) on 16 vCPUs (AMD EPYC).", "r²SCAN+rVV10 single point (15 atoms, 6×6×6 k-mesh): 19 s on 16 vCPUs (AMD EPYC).", "Together these used 15 vCPU-minutes."]}}